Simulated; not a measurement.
{"formula": "LiHfAl6", "space_group": "P4/mmm", "property": "electric field gradients and quadrupole couplings", "method": {"name": "r²SCAN", "program": "dft", "known_error": "In our tests on 74 crystals, 83 quadrupole couplings of various elements lay typically 10% from the measured ones, and within 25% four times in five, though small ones can be far off."}, "notes": ["The gradients are for atoms at rest. Vzz is the tensor's principal value of largest size. A coupling is the size of eQVzz/h, for the isotope's tabulated quadrupole moment Q (Stone, IAEA, INDC(NDS)-0833, 2021). A site's number counts its element's sites in the structure's order.", "Spin–orbit coupling is left out, which can move the gradients at and beside Hf. In our tests it moved some heavy elements' by next to nothing, and Bi's in Bi₂Se₃ by over half."], "caution": "Some of these results are doubtful; see the notes after them.", "structure": {"cell": {"a": 4.023, "c": 8.091}, "sites": [["Li", "1a", 0, 0, 0], ["Hf", "1b", 0, 0, 0.5], ["Al", "1c", 0.5, 0.5, 0], ["Al", "1d", 0.5, 0.5, 0.5], ["Al", "4i", 0, 0.5, 0.242]], "relaxed_in": "r²SCAN", "starting_structure": "a calculated one from the Alexandria database"}, "values": {"sites": {"Li": {"Vzz_1e21_V_per_m2": 0.07, "asymmetry": 0.0, "isotope": "7Li", "quadrupole_coupling_size_MHz": 0.069, "highest_NQR_line_MHz": 0.035}, "Hf": {"Vzz_1e21_V_per_m2": -5.01, "asymmetry": 0.0, "isotope": "177Hf", "quadrupole_coupling_size_MHz": 408, "highest_NQR_line_MHz": 87.4}, "Al1": {"Vzz_1e21_V_per_m2": -0.38, "asymmetry": 0.0, "Vzz_axis": "along c", "isotope": "27Al", "quadrupole_coupling_size_MHz": 1.36, "highest_NQR_line_MHz": 0.407}, "Al2": {"Vzz_1e21_V_per_m2": 2.77, "asymmetry": 0.0, "Vzz_axis": "along c", "isotope": "27Al", "quadrupole_coupling_size_MHz": 9.82, "highest_NQR_line_MHz": 2.95}, "Al3": {"Vzz_1e21_V_per_m2": 1.04, "asymmetry": 0.22, "Vzz_axis": "at right angles to c", "isotope": "27Al", "quadrupole_coupling_size_MHz": 3.68, "highest_NQR_line_MHz": 1.09}}}, "ground_state": {"method": "r²SCAN", "program": "dft", "energy_above_hull_meV_per_atom": 13, "magnetic_order": "none"}, "notes_on_the_results": {"notes": ["By Löwdin's projections, Al1's p orbital along the axis of Vzz holds 0.75 electrons, and the two across it 0.82 each on average; Al2's p orbital along the axis of Vzz holds 0.59 electrons, and the two across it 0.77 each on average; Al3's p orbital along the axis of Vzz holds 0.66 electrons, and the two across it 0.77 each on average. These counts move charge from anions to cations, so they compare only between sites with like neighbours, and to about 0.03 electron. In our tests an imbalance of under 0.2 electron followed the gradient poorly.", "At Li and Hf, a coarser mesh of k-points may change the gradient by up to a quarter, or by 0.04 × 10²¹ V/m² where it is small."]}, "run_times": {"this_property": ["r²SCAN single point with electric field gradients (8 atoms, 2,800 k-points): 10 s on 16 vCPUs (Intel Xeon).", "r²SCAN single point with electric field gradients (8 atoms, 1,440 k-points): 20 s on 4 vCPUs (Intel Xeon).", "r²SCAN single point (8 atoms, 648 k-points): 12 s on 4 vCPUs (Intel Xeon).", "Together these used 4.8 vCPU-minutes."]}}